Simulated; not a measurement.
{"material": "amorphous SiO₂/largely crystalline HfO₂ with an oxide layer of 50% Ca and 50% Mg", "family": "dipole layers between amorphous silica and largely crystalline hafnia", "design": {"dopant": "Mg", "codopant": "Ca", "share": 50}, "added_cations_1e14_per_cm2": {"Ca": 3.63, "Mg": 3.63}, "method": "Learned potentials made this structure. NEP89 quenched the two films, and PET-MAD relaxed them, and then, with every mass set to 25 u, melted the middle of the stack at 5000 K, held it at 3200 K for 4.5 ps, cooled it to 1400 K in 9 ps and then to 100 K, and relaxed it. r²SCAN at 500 eV (PAW, Γ point, dipole correction) then relaxed it for up to 12 steps, towards 0.12 eV/Å. Atoms tagged 0 stayed where the potentials put them, and those tagged 2 moved as one body. The undoped stacks' and crystalline oxides' values were calculated beforehand in the DFT code, with the same PAW files. A threshold shift is the vacuum step of a blank, which is the same stack with a layer of HfO₂, less this stack's.", "check_against_measurements": "This method missed its check: for six elements, differences between mean shifts were 0.32 V off, where 0.25 was allowed and predicting no change gives 0.44. That supports a large change's direction, and not its size. The other quantities are unchecked. No measured shift was compared for Ca.", "limits": "There is no silicon channel, gate metal or fixed charge, and the layer was put at the interface by hand. The potentials have no explicit long-range electrostatics. PET-MAD's energies favour large dipoles more than r²SCAN's do, so it probably exaggerates differences between layers. The slab's free faces can set its gap. The melt's height is fixed by an assumed volume for each oxide, which the added thickness mostly repeats.", "note": "This is one small glass. Its step scatters from glass to glass by 0.6 to 1.2 V, depending on the layer, so only the mean of many is a prediction. A state's shares are as the DFT code divides it among the atoms, and another division would give other shares.", "zero_of_the_shifts": "The blank only adds HfO₂ to HfO₂, which should shift nothing, yet its vacuum step lies 0.26 ± 0.05 V from that of the stack with no layer, for an unknown cause. So the zero of these shifts is unsure by about that much, and those from the blank were mostly more negative than the measured ones.", "threshold_shift_of_all_cells_V": {"mean": -0.598, "standard_error": 0.076, "cells": 128, "mean_from_the_stack_with_no_layer": -0.333}, "r2SCAN": {"vacuum_step_hafnia_less_silica_eV": -1.898, "slab_gap_eV": 3.556, "highest_filled_state_shares": {"O": 0.94, "Si": 0.05, "Hf": 0.0, "Ca": 0.01, "Mg": 0.0}, "lowest_empty_state_shares": {"O": 0.41, "Si": 0.0, "Hf": 0.59, "Ca": 0.0, "Mg": 0.0}, "threshold_shift_V": 0.608, "largest_force_left_eV_per_angstrom": 0.115, "dopants": {"Ca": {"effective_coordination_number": 4.37, "oxygen_bond_angstrom": 2.324, "share_of_its_oxygens_on_Si": 0.5, "share_of_its_oxygens_on_Hf": 0.56}, "Mg": {"effective_coordination_number": 4.01, "oxygen_bond_angstrom": 1.985, "share_of_its_oxygens_on_Si": 0.6, "share_of_its_oxygens_on_Hf": 0.53}}, "Si_O_Si_bridges": 43, "oxygens_on_one_Si": 10, "O_O_bonds": 0}, "structure_from_the_learned_potentials": {"cell_angstrom": [10.5, 10.5, 28.0], "elements": "O O O Si O Si Si Si Si O O O Si O O Si O O Si O Si O O Si O Si O Si O Si O O O O O Si O O Si O Si O O O O O O Si O O O O O O O Si O Si Si Si Si O Si O O O O O Si O O O O Hf O Hf Hf O O O O O O O O O Hf Hf O O O Hf O Hf O O O O Hf O Hf O O O Hf O Hf Hf O O O O Hf Hf Hf O Hf Hf O Hf O O O Hf Hf Hf O O O Hf O Hf O O O O O O O O Hf O O O O O Ca O O Mg O Ca O Mg Mg Ca O Ca O Mg", "tags": "1010011110010111110000110000100011111101010100100001000111101011010101002212212212222111212111222221221121112122122111121111221212211121211112221111111111111111", "positions_angstrom": [[4.366, 8.184, 9.891], [8.64, 5.703, 7.473], [2.507, 9.937, 9.02], [5.654, 4.928, 6.663], [6.681, 10.021, 8.772], [6.093, 0.992, 9.055], [1.51, 4.5, 11.684], [0.958, 8.504, 11.558], [1.562, 4.797, 9.243], [6.353, 4.644, 8.11], [8.553, 8.902, 7.355], [0.634, 3.964, 10.345], [1.719, 0.686, 8.454], [9.179, 1.477, 11.392], [6.179, 10.361, 14.587], [10.204, 0.538, 10.519], [5.659, 7.707, 14.01], [0.89, 1.331, 9.72], [2.967, 1.622, 5.885], [2.766, 3.223, 5.574], [8.082, 9.222, 8.852], [2.188, 3.916, 7.943], [8.036, 7.869, 9.783], [3.056, 2.332, 13.562], [8.873, 7.211, 5.326], [7.969, 4.474, 8.32], [9.904, 9.843, 5.314], [2.728, 4.519, 6.527], [1.922, 1.342, 14.328], [0.227, 0.651, 5.855], [0.451, 7.987, 6.695], [4.494, 1.259, 5.391], [7.676, 3.58, 12.06], [9.238, 10.161, 9.554], [8.213, 4.629, 9.875], [2.951, 8.401, 9.265], [2.553, 5.24, 10.556], [7.726, 8.852, 12.176], [8.563, 2.838, 5.932], [3.888, 1.455, 12.48], [8.208, 5.837, 5.902], [7.136, 2.007, 9.824], [2.876, 1.287, 7.479], [5.76, 5.309, 11.157], [8.455, 3.114, 7.546], [5.592, 3.574, 5.798], [1.868, 8.311, 12.872], [9.53, 8.482, 6.141], [0.432, 0.506, 7.47], [6.58, 5.996, 5.855], [1.726, 0.815, 5.193], [1.741, 7.95, 10.288], [4.114, 5.325, 6.789], [0.811, 6.047, 8.482], [7.326, 1.817, 5.516], [8.465, 7.722, 11.372], [10.057, 7.72, 11.612], [5.054, 0.589, 11.806], [5.135, 9.215, 14.101], [1.43, 6.865, 7.23], [7.687, 2.079, 11.347], [1.761, 5.754, 6.078], [7.269, 4.972, 11.167], [8.146, 6.149, 11.948], [8.563, 4.352, 5.246], [4.834, 9.62, 12.48], [5.712, 1.647, 7.63], [4.948, 0.756, 10.201], [5.797, 2.002, 6.059], [9.981, 8.708, 18.085], [2.737, 7.598, 7.86], [9.898, 2.016, 5.551], [8.227, 3.113, 20.994], [9.701, 10.112, 22.378], [4.079, 2.7, 14.761], [9.702, 3.112, 22.379], [1.863, 8.362, 21.275], [6.887, 8.284, 19.2], [0.496, 4.86, 22.746], [2.976, 6.612, 20.991], [9.171, 3.251, 18.397], [5.697, 6.614, 20.797], [8.555, 1.363, 22.807], [3.304, 4.862, 22.805], [8.225, 6.615, 20.995], [3.88, 3.643, 17.775], [5.494, 2.954, 18.67], [3.137, 8.156, 16.725], [0.496, 8.362, 22.749], [6.614, 6.162, 16.774], [5.696, 10.112, 20.798], [6.05, 10.045, 18.481], [4.763, 1.091, 18.161], [0.215, 6.857, 18.663], [0.45, 3.111, 20.791], [5.744, 1.362, 22.754], [2.978, 3.112, 20.99], [8.556, 8.364, 22.807], [4.45, 3.111, 22.381], [7.568, 10.287, 17.16], [7.114, 1.363, 21.282], [3.303, 1.363, 22.804], [1.368, 6.756, 17.082], [3.722, 9.268, 14.967], [7.115, 4.863, 21.281], [8.714, 2.731, 15.869], [5.792, 6.696, 18.517], [0.963, 10.076, 18.642], [0.447, 10.111, 20.792], [6.566, 4.827, 19.063], [0.448, 6.612, 20.792], [8.557, 4.865, 22.806], [9.612, 9.36, 16.137], [7.112, 8.363, 21.284], [1.866, 4.86, 21.275], [1.645, 1.473, 19.133], [2.701, 5.131, 17.076], [10.46, 2.058, 15.033], [9.292, 5.836, 17.823], [4.447, 10.112, 22.382], [2.383, 9.973, 17.29], [8.465, 8.268, 15.072], [1.46, 4.906, 18.999], [8.048, 4.69, 16.823], [1.864, 1.362, 21.275], [9.701, 6.612, 22.378], [1.751, 8.3, 19.226], [5.745, 4.861, 22.751], [2.378, 3.497, 12.658], [4.448, 6.611, 22.381], [5.7, 3.111, 20.797], [8.306, 1.626, 17.528], [6.644, 2.973, 17.015], [8.314, 5.26, 14.921], [3.303, 8.362, 22.803], [4.94, 8.639, 17.532], [0.496, 1.363, 22.746], [10.213, 0.797, 17.355], [1.275, 3.317, 16.654], [7.069, 1.419, 19.185], [0.593, 3.128, 18.594], [2.975, 10.112, 20.991], [8.224, 10.113, 20.994], [5.744, 8.362, 22.756], [9.418, 0.338, 14.699], [6.555, 1.256, 12.259], [4.613, 7.111, 11.702], [3.126, 6.307, 15.516], [0.638, 5.415, 12.675], [7.124, 6.881, 14.973], [0.882, 8.836, 15.422], [3.129, 1.616, 16.711], [10.135, 3.088, 13.572], [7.938, 9.743, 13.81], [1.983, 9.815, 14.108], [6.283, 2.134, 14.739], [3.842, 6.454, 18.074], [1.143, 6.785, 14.403], [0.531, 10.099, 11.566], [9.27, 4.753, 13.211]]}, "structure_after_r2SCAN": {"cell_angstrom": [10.5, 10.5, 28.0], "elements": "O O O Si O Si Si Si Si O O O Si O O Si O O Si O Si O O Si O Si O Si O Si O O O O O Si O O Si O Si O O O O O O Si O O O O O O O Si O Si Si Si Si O Si O O O O O Si O O O O Hf O Hf Hf O O O O O O O O O Hf Hf O O O Hf O Hf O O O O Hf O Hf O O O Hf O Hf Hf O O O O Hf Hf Hf O Hf Hf O Hf O O O Hf Hf Hf O O O Hf O Hf O O O O O O O O Hf O O O O O Ca O O Mg O Ca O Mg Mg Ca O Ca O Mg", "tags": "1010011110010111110000110000100011111101010100100001000111101011010101002212212212222111212111222221221121112122122111121111221212211121211112221111111111111111", "positions_angstrom": [[4.164, 8.096, 10.046], [8.64, 5.703, 7.473], [2.531, 9.956, 9.029], [5.654, 4.928, 6.663], [6.681, 10.021, 8.772], [6.095, 0.993, 9.027], [1.478, 4.542, 11.636], [0.86, 8.5, 11.503], [1.564, 4.802, 9.215], [6.353, 4.644, 8.11], [8.553, 8.902, 7.355], [0.635, 3.964, 10.307], [1.719, 0.686, 8.454], [9.168, 1.498, 11.356], [6.095, 10.389, 14.451], [10.199, 0.55, 10.507], [5.579, 7.718, 13.82], [0.893, 1.336, 9.722], [2.967, 1.622, 5.885], [2.766, 3.223, 5.574], [8.082, 9.222, 8.852], [2.188, 3.916, 7.943], [8.059, 7.838, 9.725], [3.08, 2.417, 13.444], [8.873, 7.211, 5.326], [7.969, 4.474, 8.32], [9.904, 9.843, 5.314], [2.728, 4.519, 6.527], [1.951, 1.389, 14.134], [0.227, 0.651, 5.855], [0.451, 7.987, 6.695], [4.494, 1.259, 5.391], [7.606, 3.57, 12.04], [9.238, 10.156, 9.558], [8.182, 4.627, 9.885], [2.839, 8.389, 9.283], [2.529, 5.294, 10.525], [7.578, 8.904, 12.028], [8.563, 2.838, 5.932], [3.967, 1.624, 12.357], [8.208, 5.837, 5.902], [7.135, 2.021, 9.775], [2.876, 1.287, 7.479], [5.657, 5.226, 11.147], [8.455, 3.114, 7.546], [5.592, 3.574, 5.798], [1.903, 8.259, 12.705], [9.53, 8.482, 6.141], [0.432, 0.506, 7.47], [6.58, 5.996, 5.855], [1.726, 0.815, 5.193], [1.46, 8.009, 10.117], [4.114, 5.325, 6.789], [0.811, 6.047, 8.482], [7.326, 1.817, 5.516], [8.368, 7.74, 11.334], [9.937, 7.776, 11.734], [5.034, 0.626, 11.709], [5.078, 9.23, 13.935], [1.43, 6.865, 7.23], [7.68, 2.091, 11.288], [1.761, 5.754, 6.078], [7.178, 4.962, 11.14], [8.029, 6.174, 11.9], [8.563, 4.352, 5.246], [4.703, 9.696, 12.371], [5.712, 1.647, 7.63], [4.913, 0.787, 10.119], [5.797, 2.002, 6.059], [10.014, 8.792, 17.807], [2.737, 7.598, 7.86], [9.898, 2.016, 5.551], [8.311, 3.213, 20.668], [9.785, 10.212, 22.053], [4.07, 2.81, 14.654], [9.787, 3.212, 22.053], [1.948, 8.462, 20.95], [6.976, 8.38, 18.883], [0.581, 4.96, 22.42], [3.061, 6.712, 20.665], [9.22, 3.334, 18.162], [5.782, 6.714, 20.471], [8.64, 1.463, 22.481], [3.389, 4.962, 22.479], [8.309, 6.715, 20.669], [3.941, 3.729, 17.51], [5.563, 3.053, 18.356], [3.159, 8.208, 16.534], [0.58, 8.462, 22.423], [6.641, 6.263, 16.48], [5.781, 10.212, 20.472], [6.123, 10.14, 18.188], [4.839, 1.184, 17.89], [0.277, 6.96, 18.364], [0.534, 3.211, 20.465], [5.829, 1.462, 22.428], [3.063, 3.212, 20.664], [8.64, 8.464, 22.482], [4.535, 3.211, 22.055], [7.635, 10.399, 16.881], [7.198, 1.463, 20.957], [3.388, 1.463, 22.478], [1.399, 6.831, 16.766], [3.674, 9.277, 14.792], [7.2, 4.963, 20.955], [8.86, 2.952, 15.642], [5.835, 6.811, 18.207], [0.994, 10.176, 18.316], [0.532, 10.211, 20.466], [6.659, 4.924, 18.731], [0.532, 6.712, 20.466], [8.641, 4.965, 22.48], [9.518, 9.482, 15.89], [7.196, 8.463, 20.958], [1.95, 4.96, 20.95], [1.712, 1.575, 18.807], [2.752, 5.179, 16.736], [10.483, 2.129, 14.748], [9.364, 5.914, 17.568], [4.532, 10.212, 22.056], [2.422, 10.065, 17.003], [8.416, 8.383, 14.803], [1.532, 5.002, 18.695], [8.092, 4.805, 16.576], [1.949, 1.462, 20.949], [9.785, 6.712, 22.052], [1.84, 8.395, 18.886], [5.83, 4.961, 22.425], [2.402, 3.611, 12.605], [4.533, 6.711, 22.055], [5.784, 3.211, 20.471], [8.371, 1.758, 17.224], [6.702, 3.051, 16.689], [8.418, 5.413, 14.709], [3.387, 8.462, 22.477], [4.973, 8.724, 17.315], [0.58, 1.463, 22.42], [10.256, 0.91, 17.064], [1.329, 3.428, 16.362], [7.152, 1.52, 18.876], [0.645, 3.236, 18.296], [3.06, 10.212, 20.666], [8.309, 10.213, 20.669], [5.828, 8.462, 22.43], [9.28, 0.512, 14.487], [6.575, 1.208, 12.174], [4.312, 6.893, 11.768], [3.13, 6.368, 15.203], [0.616, 5.504, 12.575], [7.137, 6.956, 14.67], [0.781, 9.001, 15.16], [3.141, 1.684, 16.526], [10.207, 3.14, 13.263], [7.844, 9.892, 13.588], [1.988, 9.852, 13.871], [6.229, 2.202, 14.495], [3.89, 6.514, 17.754], [0.991, 6.896, 14.308], [0.494, 10.117, 11.591], [9.282, 4.807, 13.041]]}, "run_times": ["melt and quench of 2 cells with the learned potential PET-MAD, 64 runs (160 atoms): 2,110 to 10,808 s each on 4 vCPUs (AMD EPYC, Intel Xeon).", "r²SCAN relaxation, 128 runs (160 atoms): 82 to 822 s each on 16 vCPUs (AMD EPYC, Intel Xeon).", "HSE06 single point, 4 runs (160 atoms): 378 to 899 s each on 16 vCPUs (AMD EPYC, Intel Xeon)."]}